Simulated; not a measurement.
{"property": "energy of a planar fault", "host": "RhAl", "host_structure": "B2", "fault": "antiphase boundary on (1 1 0), with a shift of 1/2[1 -1 1]", "condition": "−2% of biaxial strain", "series": ["The antiphase boundary on (1 1 0), with a shift of 1/2[1 -1 1] in B2 RhAl, by biaxial strain"], "definition": "The energy is the excess over the perfect crystal, for each unit of the fault's area. As it relaxed, its two sides moved 0.8 Å sideways from the ideal structure's. The strain lies in the fault's plane, and the crystal is free along the normal.", "method": "r²SCAN, with plane waves and PAW, in a periodic cell of 22 atoms with no vacuum, and one fault in its 24 Å. Its structure was searched for in the unstrained neutral crystal. The learned potential PET-MAD relaxed 4 shaken starts, and 4 in cells doubled in the plane. r²SCAN relaxed the ideal structure, the potential's lowest and a shake of the best, with the atoms and the cell's third vector free. No atom was added or removed. The best was then shaken and relaxed again with the biaxial strain, so a quite different form that this favours would be missed. The plane waves faded out smoothly about a cutoff of 450 eV, with Gaussian smearing of 0.2 eV, and energies are taken to zero width. It was relaxed on 14×10×2 (generalised) k-points, and its energy is on 28×20×4 (generalised). The DFT code's search for lower electronic states ran on each final structure, and included magnetic ones. PBEsol, RPBE and LDA repeated it as single points on r²SCAN's structures, at 360, 360 and 360 eV. The structures were scaled by 0.998 for PBEsol, 1.014 for RPBE and 0.990 for LDA, which brings the pure host to that functional's own volume. There is no spin–orbit coupling, and no vibration or temperature. Neighbours are listed out to 3.15 Å, or to 1.22 times the nearest one's distance if that is more.", "known_errors": "This method missed its check against measurements. On 15 faults in eight ordered metals the median error was 41% (57 mJ/m²), 13 were too high, seven of them twofold or more, and only 52 of 75 pairs were in the right order. Cells half as long again moved 14 faults' energies by 1.2 mJ/m² (0.5%) on average, and at most by 9 (2.5%). A search with about three times the starts changed none of 19 boundaries drawn at random. A metal's expansion is an estimate, corrected by the finer mesh's stress and a guessed stiffness, and can differ by 0.05 Å from its relaxed structure's. The effect of strain or of carriers hasn't been checked against measurements.", "fault_energy_mJ_per_m2": {"r2SCAN": 695, "PBEsol": 643, "RPBE": 552, "LDA": 645}, "agreement": "The methods agree on the sign. They span 143, or 23% of their mean size.", "at_the_fault_r2SCAN": {"energy_for_each_cell_of_the_plane_meV": 522.6, "area_of_that_cell_ang2": 12.05, "on_the_coarser_mesh_mJ_per_m2": 709, "expansion_along_the_normal_ang": 0.19, "nearest_inequivalent_atoms": [{"element": "Rh", "height_ang": -3.4, "neighbours_ang": "4 Al at 2.529, 2 Al at 2.544, 2 Al at 2.666, 3 Rh at 2.919, 1 Rh at 2.947, 1 Rh at 2.963, 1 Rh at 3.016", "bader_charge_e": -2.11}, {"element": "Al", "height_ang": -3.32, "neighbours_ang": "2 Rh at 2.522, 4 Rh at 2.529, 2 Rh at 2.632, 2 Al at 2.919, 1 Al at 2.943, 1 Al at 2.980, 1 Al at 2.994, 1 Al at 3.025", "bader_charge_e": 2.18}, {"element": "Rh", "height_ang": -1.27, "neighbours_ang": "4 Al at 2.522, 2 Al at 2.538, 1 Al at 2.583, 3 Rh at 2.919, 2 Rh at 2.998, 1 Rh at 3.016", "bader_charge_e": -2.22}, {"element": "Al", "height_ang": -1.17, "neighbours_ang": "2 Rh at 2.522, 2 Rh at 2.538, 1 Rh at 2.583, 2 Rh at 2.666, 2 Al at 2.833, 2 Al at 2.919, 1 Al at 2.943, 1 Al at 3.025", "bader_charge_e": 2.04}, {"element": "Al", "height_ang": 1.07, "neighbours_ang": "2 Rh at 2.522, 2 Rh at 2.538, 1 Rh at 2.583, 2 Rh at 2.666, 2 Al at 2.833, 2 Al at 2.919, 1 Al at 2.943, 1 Al at 3.025", "bader_charge_e": 2.04}, {"element": "Rh", "height_ang": 1.17, "neighbours_ang": "4 Al at 2.522, 2 Al at 2.538, 1 Al at 2.583, 3 Rh at 2.919, 2 Rh at 2.998, 1 Rh at 3.016", "bader_charge_e": -2.22}, {"element": "Al", "height_ang": 3.22, "neighbours_ang": "2 Rh at 2.522, 4 Rh at 2.529, 2 Rh at 2.632, 2 Al at 2.919, 1 Al at 2.943, 1 Al at 2.980, 1 Al at 2.994, 1 Al at 3.025", "bader_charge_e": 2.18}, {"element": "Rh", "height_ang": 3.3, "neighbours_ang": "4 Al at 2.529, 2 Al at 2.544, 2 Al at 2.666, 3 Rh at 2.919, 1 Rh at 2.947, 1 Rh at 2.963, 1 Rh at 3.016", "bader_charge_e": -2.11}, {"element": "Al", "height_ang": 5.38, "neighbours_ang": "4 Rh at 2.528, 2 Rh at 2.544, 2 Rh at 2.605, 2 Al at 2.919, 1 Al at 2.971, 2 Al at 2.978, 1 Al at 2.994", "bader_charge_e": 2.19}, {"element": "Rh", "height_ang": 5.41, "neighbours_ang": "4 Al at 2.528, 2 Al at 2.566, 2 Al at 2.632, 2 Rh at 2.919, 1 Rh at 2.947, 2 Rh at 2.962, 1 Rh at 2.966", "bader_charge_e": -2.13}]}, "perfect_crystal_r2SCAN": {"space_group": "Pm-3m (221)", "unstrained_cell_to_which_the_indices_refer": {"a_ang": 2.979, "b_ang": 2.979, "c_ang": 2.979, "alpha": 90.0, "beta": 90.0, "gamma": 90.0}, "bulk_modulus_at_fixed_shape_and_sites_GPa": 213, "stress_xx_yy_zz_GPa_tension_positive": [-8.9, -9.4, 0.0], "atoms": [{"element": "Rh", "neighbours_ang": "4 Al at 2.528, 4 Al at 2.588, 2 Rh at 2.919, 4 Rh at 2.971", "bader_charge_e": -2.18}, {"element": "Al", "neighbours_ang": "4 Rh at 2.528, 4 Rh at 2.588, 2 Al at 2.919, 4 Al at 2.971", "bader_charge_e": 2.18}]}, "structure_r2SCAN": {"space_group": "C2/m (12)", "cell_ang": [[2.919, 0.0, 0.0], [0.0, 4.128, 0.0], [-1.46, 0.795, 23.703]], "atoms_ang": ["Rh 0.003 1.639 0.937", "Al 1.463 -0.425 0.940", "Rh 0.003 -0.426 3.065", "Al 1.463 1.637 3.082", "Rh 0.003 1.634 5.192", "Al 1.463 -0.431 5.223", "Rh 0.003 -0.441 7.306", "Al 1.463 1.623 7.382", "Rh 0.003 1.553 9.437", "Al 1.463 -0.501 9.537", "Rh 1.463 2.522 11.871", "Al 0.003 0.448 11.772", "Rh 1.463 0.388 14.002", "Al 0.003 2.453 13.926", "Rh 1.463 2.441 16.116", "Al 0.003 0.378 16.085", "Rh 1.463 0.374 18.243", "Al 0.003 2.438 18.226", "Rh 1.463 2.436 20.371", "Al 0.003 0.372 20.368", "Rh 1.463 0.371 22.506", "Al 0.003 2.435 22.506"]}, "run_times": ["r²SCAN relaxation of the perfect crystal, in the DFT code (2 atoms): 13 s on 8 vCPUs (AMD EPYC).", "a search of a boundary's structures on the learned potential PET-MAD (22 atoms): 45 s on 16 vCPUs (AMD EPYC).", "r²SCAN relaxation of a fault, with single points of it and of the perfect crystal, in the DFT code (22 atoms): 514 s on 16 vCPUs (AMD EPYC).", "r²SCAN relaxation of a fault under its strain or carriers, with single points of it and of the perfect crystal, in the DFT code (22 atoms): 1,221 s on 16 vCPUs (Intel Xeon).", "PBEsol search for the perfect crystal's volume, in the DFT code (2 atoms): 5 s on 8 vCPUs (AMD EPYC).", "PBEsol single points on r²SCAN's structures, in the DFT code (22 atoms): 230 s on 16 vCPUs (AMD EPYC).", "RPBE search for the perfect crystal's volume, in the DFT code (2 atoms): 7 s on 8 vCPUs (AMD EPYC).", "RPBE single points on r²SCAN's structures, in the DFT code (22 atoms): 211 s on 16 vCPUs (AMD EPYC).", "LDA search for the perfect crystal's volume, in the DFT code (2 atoms): 5 s on 8 vCPUs (AMD EPYC).", "LDA single points on r²SCAN's structures, in the DFT code (22 atoms): 422 s on 16 vCPUs (Intel Xeon)."]}